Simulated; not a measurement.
{"formula": "GaCr3HfSe8", "space_group": "R3m", "property": "electronic permittivity and Born charges", "method": {"name": "HSE06 perturbation theory, with the ions held, on the structure from r²SCAN, in its magnetic order", "program": "dft", "known_error": "In our tests of HSE06 on 15 magnetic insulators, beside four in which it gave no value or didn't finish, the electronic permittivity was typically 6% from the measured one, and no crystal's mean error was much over 10%, except in two compounds of Eu, whose values were 20 and 51% too high."}, "notes": ["The indices and the reflectance, at normal incidence, hold well below the gap and above the vibrations, and the polarisability is by Clausius and Mossotti's relation. A single permittivity is a mean over directions, and the single index and the reflectance follow from the mean electronic permittivity. The principal indices are listed lowest first, and the birefringence is their spread.", "Tensors have x along a and y in the plane of a and b, and a Born tensor is that of the atom at its site's listed position, with a row for each direction of the field. An element's sites are numbered in the structure's order.", "The structure's stability wasn't tested in HSE06.", "The values leave out spin–orbit coupling.", "The remaining notes are on the crystal's structure and ground state.", "With spin–orbit coupling a gap in r²SCAN is usually too narrow, so it needn't be nearer the real one than the gap without.", "r²SCAN can choose the wrong magnetic order, or give one to a crystal that really has none."], "caution": "Some of these results are doubtful; see the notes after them.", "structure": {"cell": {"a": 7.465, "c": 18.258}, "sites": [["Ga", "3a", 0, 0, 0], ["Cr", "9b", 0.1586, 0.8414, 0.4594], ["Hf", "3a", 0, 0, 0.6058], ["Se", "3a", 0, 0, 0.3826], ["Se", "3a", 0, 0, 0.8662], ["Se", "9b", 0.1557, 0.8443, 0.7123], ["Se", "9b", 0.1647, 0.8353, 0.2012]], "relaxed_in": "r²SCAN", "starting_structure": "a guess, made by putting other elements into another crystal's structure, and relaxing or resizing it with learned potentials"}, "values": {"electronic_permittivity": 8.78, "refractive_index": 2.96, "principal_refractive_indices": [2.904, 2.991, 2.991], "birefringence": 0.087, "reflectance_below_the_gap": 0.245, "electronic_polarisability_Å3_per_formula_unit": 50.6, "electronic_permittivity_tensor": [[8.95, 0, 0], [0, 8.95, 0], [0, 0, 8.43]], "born_charges_e": [{"site": "Ga", "mean": 2.98, "tensor": [[2.8, 0, 0], [0, 2.8, 0], [0, 0, 3.33]]}, {"site": "Cr", "mean": 1.9, "tensor": [[2.63, -0.79, -0.36], [-0.79, 1.72, 0.21], [-0.27, 0.16, 1.35]]}, {"site": "Hf", "mean": 4.06, "tensor": [[3.1, 0, 0], [0, 3.1, 0], [0, 0, 5.96]]}, {"site": "Se1", "mean": -0.99, "tensor": [[-1.25, 0, 0], [0, -1.25, 0], [0, 0, -0.46]]}, {"site": "Se2", "mean": -2.05, "tensor": [[-1.77, 0, 0], [0, -1.77, 0], [0, 0, -2.6]]}, {"site": "Se3", "mean": -2.0, "tensor": [[-2.19, 0.29, 0.11], [0.29, -1.86, -0.06], [0.3, -0.17, -1.94]]}, {"site": "Se4", "mean": -1.24, "tensor": [[-0.97, -0.25, -0.23], [-0.25, -1.25, 0.13], [-0.37, 0.21, -1.49]]}]}, "ground_state": {"method": "r²SCAN", "program": "dft", "energy_above_hull_meV_per_atom": 8, "magnetic_order": "antiferromagnetic"}, "notes_on_the_results": {"notes": ["Those differ slightly, which adds to the error of any difference between the runs, and can by itself fail a check.", "The field's first k-mesh was too coarse, so HSE06's response is from a finer one.", "Where the gap without exact exchange is narrow or closed, as it is here, HSE06's electronic permittivity can be far off.", "The remaining notes are on the crystal's structure and ground state.", "The ground state's band edges weren't searched for again with spin–orbit coupling, so its gap with that may be too wide.", "Without a U, the gap in r²SCAN of a compound with moments on an open d shell can be several times too narrow."]}, "run_times": {"this_property": ["HSE06 single point (26 atoms, 16 k-points, spin-polarised): 2.5 min on 16 vCPUs (Intel Xeon).", "HSE06 DFPT permittivity and Born charges with their ground state (26 atoms, 16 k-points, spin-polarised): 73 min on 32 vCPUs (Intel Xeon).", "PBEsol+U single point, 6 runs (26 atoms, 25 k-points, spin-polarised): 25 to 80 s each on 4 vCPUs (AMD EPYC), summing to 4.7 min.", "PBEsol+U single point (26 atoms, 64 k-points, spin-polarised): 16 s on 16 vCPUs (Intel Xeon).", "PBEsol+U search for the lowest filling of the orbitals (26 atoms, 4 k-points, spin-polarised, light settings): 13 s on 4 vCPUs (AMD EPYC).", "PBEsol+U single point with band energies, 2 runs (26 atoms, 64 k-points, spin-polarised): 14 s (bands at 3 k-points) and 53 s (bands at 39 k-points) on 16 vCPUs (Intel Xeon).", "HSE06 DFPT permittivity and Born charges with their ground state (26 atoms, 64 k-points, further k-points of its own for the field's response, spin-polarised): 1.9 h on 32 vCPUs (Intel Xeon).", "Together these used 102 vCPU-hours."]}}